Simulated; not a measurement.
{"formula": "Sc6Mg2O", "space_group": "Fm-3m", "property": "magnetic ground state among collinear orders", "method": {"name": "r²SCAN", "program": "dft", "known_error": "On metals with no moment on V to Ni or in an f shell in our tests, it told rightly whether a magnet has a net moment or is an antiferromagnet in 4 of 7, gave moments to 7 of 18 that have no magnetic order, and made weak magnets' moments several times too large. Its competing phases and elements may have used one too. Put on one zero, their energies agreed within 0.13 meV per atom in nine of ten, but about one magnetic run in fifty ended in another state."}, "notes": ["The moments are spins alone, and a site's is that within a sphere whose radius is about 0.4 of its atom's shortest bond.", "The polarisation is averaged over about 0.1 eV."], "caution": "Some of these results are doubtful; see the notes after them.", "values": {"magnetic_order": "ferromagnetic", "kind_of_order_is_decided_in_this_method": false, "net_moment_μB_per_formula_unit": 1.1, "magnetisation_T": 0.068, "site_moments_μB": {"Sc": 0.09}, "spin_polarisation_at_fermi_level_percent": 22, "list_of_orders": [{"order": "parallel spins", "energy_meV_per_magnetic_atom": -1.1}, {"order": "no moments", "energy_meV_per_magnetic_atom": 0}]}, "structure": {"cell": {"a": 9.096}, "sites": [["Sc", "24e", 0.245, 0, 0], ["Mg", "8c", 0.25, 0.25, 0.25], ["O", "4a", 0, 0, 0]], "relaxed_in": "r²SCAN", "starting_structure": "a calculated one from the Alexandria database"}, "ground_state": {"method": "r²SCAN", "program": "dft", "energy_above_hull_meV_per_atom": 52}, "notes_on_the_results": {"notes": ["By their coarse meshes of k-points, the list's energies can be several meV off.", "The magnetic order is undecided, since the lowest states are too close to rank with confidence. One of them has no moments, and the values are for another. The pairs that O bridges at over 140° are Sc–O–Sc at 4.46 Å (180°). DFT often gives a metal weak moments that the real one lacks, so this one's may not be real.", "This is the lowest state found from seven collinear starts. The list's distances and energies, per Sc, are from rougher runs with fewer k-points, on the structure relaxed from parallel spins. With the full k-points, and relaxed only where that promised a gain, the best other state lies 0.6 meV per Sc higher."]}}